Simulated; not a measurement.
{"formula": "BaAl4Se7", "space_group": "Pc", "property": "spontaneous polarisation and its reversal", "method": {"name": "r²SCAN+rVV10, by the Berry phase along a path from a relaxed non-polar structure, at 0 K", "program": "The DFT code, with our own scripts for that structure, the path, the branch and the barrier", "known_error": "The error of these figures isn't known, since our tests against measurement counted no such run."}, "notes": ["Of six far references that were found, DFT was given only the two that a learned potential, PET-OMat, chose after relaxing each itself. No value here is the potential's.", "References were sought only in the crystal's primitive cell. An antipolar order that needs a larger cell wasn't tried, and could lie far lower, even below the crystal.", "The search can miss a real ferroelectric, as in our tests it did NaNO₂, which reverses by turning its groups.", "The remaining notes are on the crystal's structure and ground state.", "The gap in r²SCAN+rVV10 is typically 20 to 30% too narrow, by our tests."], "caution": "Some of these results are doubtful; see the notes after them.", "values": {"spontaneous_polarisation_μC_per_cm2": null, "switching_barrier_upper_bound_meV_per_atom": null, "polar_well_depth_upper_bound_meV_per_atom": null, "ideal_switching_field_upper_bound_MV_per_cm": null}, "structure": {"cell": {"a": 7.652, "b": 6.523, "c": 14.704, "beta": 121.17}, "sites": [["Ba", "2a", 0, 0.1444, 0], ["Al", "2a", 0.0739, 0.3452, 0.3184], ["Al", "2a", 0.3296, 0.1345, 0.8209], ["Al", "2a", 0.559, 0.338, 0.3051], ["Al", "2a", 0.5652, 0.4882, 0.0445], ["Se", "2a", 0.0025, -0.0003, 0.2673], ["Se", "2a", 0.2393, 0.394, 0.5025], ["Se", "2a", 0.2402, 0.4791, 0.739], ["Se", "2a", 0.4703, 0.0125, 0.2253], ["Se", "2a", 0.5596, 0.1358, 0.0061], ["Se", "2a", 0.7481, 0.4745, 0.7401], ["Se", "2a", 0.7788, 0.3522, 0.4913]], "relaxed_in": "r²SCAN+rVV10", "starting_structure": "a measured one from the Crystallography Open Database"}, "ground_state": {"method": "r²SCAN+rVV10", "program": "dft", "energy_above_hull_meV_per_atom": 14, "magnetic_order": "none"}, "notes_on_the_results": {"notes": ["This run failed a check, so its figures are only in these notes, as calculated, and aren't given as values. The route that was found is so long and so high that it says little of the crystal's own polarisation.", "The polarisation came out as 58.2 μC/cm², along [−0.01 0 1]. The polarisation is the change from the reference, a non-polar structure halfway to the reversed crystal, on the one branch that the Berry phase follows over 11 points of a path from there to the crystal, which are interpolated and not relaxed. It is the charge that this route carries, and one that moves other atoms, or turns whole molecules, can give another size or the opposite sign.", "Relaxed with its symmetry held, the reference has space group P2/c, and came out 441 meV per atom above the crystal.", "With its own axes and origin, it has a = 7.261 Å, b = 6.916 Å, c = 14.349 Å and beta = 111.73°, with Ba at 2a (0, 0, 0), Al at 2b (0.5, 0.5, 0), Al at 2f (0.5, 0.1001, 0.25), Al at 4g (0.1718, 0.4164, 0.6792), Se at 2c (0, 0.5, 0), Se at 2e (0, 0.3882, 0.25), Se at 2f (0.5, 0.4544, 0.25), Se at 4g (0.2131, 0.0843, 0.7302) and Se at 4g (0.4732, 0.1915, 0.0404).", "From the reference to the crystal, the crystal's sites move along the polarisation by Ba +0.94, Al1 −0.14, Al2 +0.66, Al3 +1.30, Al4 +1.33, Se1 −0.10, Se2 +0.02, Se3 −0.18, Se4 −0.02, Se5 +0.95, Se6 −0.20 and Se7 −0.47 Å, measured from the mean of the Se atoms. The largest shift in any direction is 1.96 Å, of Ba.", "Barrier to reversal: 441 meV per atom, since the reference is the top of the path. Another route could be easier.", "Ideal switching field: 112 MV/cm, from the path's steepest slope of the energy against the polarisation, with the whole crystal turning over at once. Real crystals switch at far lower fields, by moving the walls between domains, if they don't break down first.", "The path has a gap at every point that was calculated, and the reference's is 0.60 eV.", "Another reference, in space group P-1, lies 189 meV per atom above the crystal, so the polar well is at most that deep. Its unrelaxed path's barrier is 484 meV per atom. By that route the polarisation would be 2.0 μC/cm² along [−0.47 0 1], since other atoms end in other places, and so more or less charge is carried across the crystal.", "The search found only far references, which take a large shear, or a shift of over 1.2 Å for some atom or 0.56 Å as a root mean square. A real crystal may well not switch by so long a route.", "A path with a barrier of over 300 meV per atom doesn't show that a field could reverse the crystal."]}, "run_times": {"this_property": ["The learned potential PET-OMat, screening of polarisation-switching paths (24 atoms, 6 paths): 34 s on 4 vCPUs (Intel Xeon).", "r²SCAN+rVV10 relaxation, 4 runs (24 atoms): from 13 s (18 k-points, 2 steps) to 56 s (18 k-points, 17 steps) on 16 vCPUs (AMD EPYC), summing to 1.9 min.", "r²SCAN+rVV10 single point, 2 runs (24 atoms): 18 s (60 k-points) and 30 s (72 k-points) on 16 vCPUs (AMD EPYC).", "r²SCAN+rVV10 single point with band energies, 4 runs (24 atoms): from 14 s (36 k-points, bands at 5 k-points) to 56 s (36 k-points, bands at 93 k-points) on 16 vCPUs (AMD EPYC), summing to 2.2 min.", "r²SCAN+rVV10 single point with Berry-phase polarisation, 22 runs (24 atoms): from 10 s to 29 s (both of those: 32 k-points) on 16 vCPUs (AMD EPYC), summing to 7.8 min.", "Together these used 3.4 vCPU-hours."]}}